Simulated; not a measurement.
{"formula": "MnTi(PO4)2", "space_group": "P2_1/m", "property": "relaxed structure and formation energy", "method": {"name": "r²SCAN+U (U = 1.7 eV on Mn and 1.4 eV on Ti)", "program": "dft", "known_error": "On oxides and halides with a U in our tests, it missed measured formation enthalpies by 0.03 eV per atom and volumes by 1% on average. Its competing phases and elements may have used any of our builds. Put on one zero, their energies agreed within 0.13 meV per atom in nine of ten, but about one magnetic run in fifty ended in another state."}, "notes": ["A learned potential took the relaxation's first steps, and DFT finished it. No distortion of lower symmetry was looked for, except any that an order of spins or orbitals brings, so the crystal may be unstable against one.", "The hull is built from a list of measured and predicted phases of these elements, in the same method. Most of those were relaxed by a learned potential and then loosely by DFT, which in a few left the potential's cell as it was.", "The energies of the metals with a U, and of O₂, F₂ and Cl₂, each have a shift that is fitted to measured formation enthalpies.", "A label such as P1 counts that element's sites, in the structure's order.", "The formation energy is relative to Mn's fitted energy, Ti's fitted energy, black P (measured enthalpies usually start from red P or else from white P, which lies higher) and O₂'s fitted energy.", "Its gap is called direct or indirect in the zone of the magnetic cell, which is twice as large as the crystal's primitive cell and folds its bands.", "In our tests on oxides of divalent Mn or Ni, the gap in r²SCAN with a U was mostly too narrow, by up to 1.8 eV.", "r²SCAN+U can choose the wrong magnetic order, or give one to a crystal that really has none."], "values": {"formation_energy_eV_per_atom": -2.67, "energy_above_hull_meV_per_atom": 29, "band_gap_eV": 1.91, "gap_is_direct": true, "least_direct_gap_eV": 1.91, "density_g_per_cm3": 3.33, "volume_Å3_per_atom": 12.18, "magnetic_order": "antiferromagnetic", "kind_of_order_is_decided_in_this_method": true, "net_moment_μB_per_formula_unit": 0.0, "dimensions_of_bonding": 3, "is_polar": false, "nearest_neighbours_Å": {"P–O": 1.49, "Ti–O": 1.9, "Mn–O": 2.04}, "neighbours": {"Mn": "6 O at 2.04 to 2.34 Å [MnO₆ octahedron, uneven bonds, angles 63 to 109°]", "Ti": "6 O (2 at 1.90, 2 at 2.01 and 2 at 2.04 Å)", "P1 and P2": "4 O at 1.49 to 1.57 Å", "O1 and O3": "1 P at 1.54 to 1.55 Å and 1 Ti at 1.90 Å (P–O–Ti 134 to 154°)", "O2 and O4": "1 P at 1.49 Å and 1 Mn at 2.04 to 2.05 Å (P–O–Mn 127 to 148°)", "O5 and O6": "1 P at 1.57 Å, 1 Ti at 2.01 to 2.04 Å and 1 Mn at 2.21 to 2.34 Å"}, "shortest_distances_of_other_pairs_Å": {"Mn–Ti": 3.89}, "lowest_mixture_of_other_formulas": [{"formula": "MnTi4(PO4)6", "space_group": "R-3", "share_of_atoms": 0.583, "formation_energy_eV_per_atom": -2.8, "structure_is_from": "the Materials Project"}, {"formula": "Mn2P2O7", "space_group": "C2/m", "share_of_atoms": 0.367, "formation_energy_eV_per_atom": -2.459}, {"formula": "TiO2", "space_group": "I4_1/amd", "share_of_atoms": 0.05, "formation_energy_eV_per_atom": -3.301, "structure_is_from": "the Materials Project"}], "energy_above_that_mixture_meV_per_atom": 29}, "structure": {"cell": {"a": 4.931, "b": 5.931, "c": 9.993, "beta": 90.42}, "sites": [["Mn", "2e", 0.0437, 0.25, 0.2731], ["Ti", "2e", 0.4571, 0.25, 0.7786], ["P", "2e", 0.5683, 0.25, 0.0918], ["P", "2e", 0.8761, 0.25, 0.6027], ["O", "2e", 0.1739, 0.25, 0.6489], ["O", "2e", 0.2664, 0.25, 0.1024], ["O", "2e", 0.6524, 0.25, 0.9428], ["O", "2e", 0.8527, 0.25, 0.4542], ["O", "4f", 0.2797, 0.5537, 0.3266], ["O", "4f", 0.2952, 0.5441, 0.8364]], "relaxed_in": "r²SCAN+U (U = 1.7 eV on Mn and 1.4 eV on Ti)", "before_relaxation": {"source": "a calculated one from the Materials Project", "space_group": "P2_1/m", "cell": {"a": 5.018, "b": 6.047, "c": 10.106, "beta": 90.74}, "sites": [["Mn", "2e", 0.0313, 0.25, 0.2721], ["Ti", "2e", 0.4696, 0.25, 0.7792], ["P", "2e", 0.5534, 0.25, 0.0951], ["P", "2e", 0.8891, 0.25, 0.6067], ["O", "2e", 0.1856, 0.25, 0.6525], ["O", "2e", 0.2542, 0.25, 0.1022], ["O", "2e", 0.6422, 0.25, 0.947], ["O", "2e", 0.8641, 0.25, 0.4588], ["O", "4f", 0.2647, 0.5559, 0.3226], ["O", "4f", 0.3109, 0.5467, 0.8328]]}}, "notes_on_the_results": {"notes": ["Through its 6 O, Mn shares an edge with 1 P, and corners with 4 Ti and 4 P. Through its 6 O, Ti shares an edge with 1 P, and corners with 4 Mn and 4 P. Through its 4 O, P1 shares an edge with 1 Mn, and corners with 1 Mn and 3 Ti. Through its 4 O, P2 shares an edge with 1 Ti, and corners with 3 Mn and 1 Ti.", "Another structure of this formula, one from the Materials Project in space group R3, lies 15 meV per atom below the crystal. That structure has a formation energy of −2.686 eV per atom and 12.5 Å³ per atom, and is listed with 36 atoms in its primitive cell. On its own mesh of k-points, that structure's gap is 1.3 eV in r²SCAN+U (a full calculation may find another magnetic order, and a gap that differs by about 1 eV).", "The TiO₂ in the mixture lies 8 meV per atom below its usual form, which is in space group P4_2/mnm (COD 9001681).", "Occupations of the d shells' natural orbitals, out of 1 for each spin, with U = 1.7 eV on Mn and 1.4 eV on Ti: Mn, majority 1.00 × 3, 0.99, 0.97 and minority 0.09, 0.06, 0.03 × 2, 0.02; Ti, 0.27, 0.26, 0.19, 0.16 × 2 in both spins."]}, "run_times": {"relaxation_and_ground_state": ["The learned potential PET-OMat, first guess at the structure, which DFT may not use (24 atoms): 14 s on 4 vCPUs (AMD EPYC).", "r²SCAN+U single point, 6 runs (24 atoms, spin-polarised): from 19 s to 27 s (both of those: 36 k-points, light settings) on 4 vCPUs (AMD EPYC), summing to 2.2 min.", "r²SCAN+U single point, 12 runs (spin-polarised): from 7 s (24 atoms, 40 k-points, light settings) to 53 s (48 atoms, 64 k-points) on 16 vCPUs (AMD EPYC), summing to 3.5 min.", "r²SCAN+U relaxation (24 atoms, 36 k-points, spin-polarised, 8 steps): 20 s on 16 vCPUs (AMD EPYC).", "r²SCAN+U single point with band energies, 2 runs (48 atoms, 64 k-points, spin-polarised): 75 s (bands at 45 k-points) and 91 s (bands at 89 k-points) on 16 vCPUs (AMD EPYC).", "Together these used 1.9 vCPU-hours."]}}